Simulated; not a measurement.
{"formula": "Li3BiMnO6", "space_group": "C2", "property": "refractive index and optical absorption", "method": {"name": "r²SCAN+U by independent particles, moved to HSE06's gap, without excitons, local fields, phonons or spin–orbit coupling", "program": "dft", "known_error": "We have no test on magnets, and in our tests on 54 other crystals with direct gaps over 1.2 eV, it missed the refractive index measured below the gap by 3% on average."}, "notes": ["In a magnet one shift for all transitions is crude, and those within an ion's own shell, which colour many such crystals, are missing. If p, d or f levels of Bi form a band edge, spin–orbit coupling mixes them, which can brighten a weak or forbidden transition, though not one that parity forbids, and can shrink the spread between polarisations.", "The onsets share the error of HSE06's gap. In our tests on 44 magnetic insulators of 3d metals, HSE06 missed the measured gap, mostly an edge of absorption, by 0.7 eV on average, and was usually too wide.", "The remaining notes are on the crystal's structure and ground state.", "In our tests on oxides, the gap in r²SCAN with a U missed measured ones by 0.5 eV on average, and was about as often too wide as too narrow.", "r²SCAN+U can choose the wrong magnetic order, or give one to a crystal that really has none."], "values": {"refractive_index_at_long_wavelengths": 2.14, "electronic_permittivity": 4.56, "refractive_index_at_589_nm": 2.24, "refractive_index_at_589_nm_by_polarisation": {"perpendicular to the ab plane": 2.06, "along a": 2.3, "along b": 2.34}, "birefringence_at_long_wavelengths": 0.231, "birefringence_at_589_nm": 0.272, "abbe_number": 15, "onset_of_direct_absorption_at_1_per_μm_eV": 3.74, "onset_above_band_gap_eV": 0.15, "onset_of_direct_absorption_at_10_per_μm_eV": 3.93, "direct_absorption_at_589_nm_per_μm": 0, "efficiency_of_an_ideal_solar_cell_0.5_μm_thick_by_direct_absorption_percent": 0.5}, "structure": {"cell": {"a": 5.106, "b": 9.308, "c": 5.124, "beta": 103.92}, "sites": [["Li", "2a", 0, 0, 0], ["Li", "2a", 0, 0.3381, 0], ["Li", "2b", 0, 0.2228, 0.5], ["Bi", "2b", 0, 0.5559, 0.5], ["Mn", "2b", 0, 0.8799, 0.5], ["O", "4c", 0.2096, 1.0223, 0.7232], ["O", "4c", 0.2149, 0.7307, 0.7056], ["O", "4c", 0.2549, 0.8929, 0.2777]], "relaxed_in": "r²SCAN+U (U = 1.7 eV on Mn)", "starting_structure": "a calculated one from the Open Quantum Materials Database"}, "ground_state": {"method": "r²SCAN+U", "program": "dft", "energy_above_hull_meV_per_atom": 66, "magnetic_order": "antiferromagnetic"}, "notes_on_the_results": {"notes": ["Every transition is moved up by 0.98 eV, which makes the least direct gap 3.64 eV, as in HSE06. The band gap in HSE06 is 3.58 eV, and without phonons nothing is absorbed between the two.", "The transition across r²SCAN+U's least direct gap is weak: its Kane energy 2|p|²/m is 0.10 eV, as a mean over polarisations. The first transition at that point whose mean Kane energy is 1 eV or more lies 2.13 eV higher.", "Some polarisation reaches 1 per μm at 3.69 eV, and at 3.78 eV all of them do, a spread of 0.09 eV. The first polarisation lies at 42° from c and the last at 34° from c, 74° apart.", "Up to 11 eV, the mean ε₂, smoothed by 0.1 eV, has peaks of 6.2 at 4.6 eV and 3.0 at 10.2 eV."]}, "run_times": {"this_property": ["HSE06 single point with band energies (22 atoms, 32 k-points, bands at 9 k-points, spin-polarised): 1.7 min on 16 vCPUs (Intel Xeon).", "r²SCAN+U single point with independent-particle optics (22 atoms, 160 k-points, 80-point k-mesh for the optics, 142 bands, k·p interpolation between the k-points, spin-polarised): 2.0 min on 16 vCPUs (Intel Xeon).", "r²SCAN+U single point with independent-particle optics (22 atoms, 160 k-points, 1 k-point for the optics, 42 empty bands, spin-polarised): 74 s on 16 vCPUs (Intel Xeon).", "Together these used 80 vCPU-minutes."]}}